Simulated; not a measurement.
{"formula": "Li3ScRh2O6", "space_group": "C2/m", "property": "refractive index and optical absorption", "method": {"name": "r²SCAN by independent particles, moved to HSE06's gap, without excitons, local fields, phonons or spin–orbit coupling", "program": "dft", "known_error": "In our tests on 54 crystals with direct gaps over 1.2 eV, it missed the refractive index measured below the gap by 3% on average, while Abbe numbers were about a quarter too high, and absorption near the edge was often only half the measured."}, "notes": ["If this gap lies between the filled and the empty d levels of Rh, excitations within that shell can absorb light far below it.", "The onsets share the error of HSE06's gap. In our tests on 13 compounds of Ru, Rh or Os without moments, to which it gave under 2.3 eV, HSE06's gap was always wider than the measured one, by 0.35 eV on average.", "Coordinates of k are in the reciprocal axes of the conventional cell.", "The remaining notes are on the crystal's structure and ground state.", "In our tests on compounds of Rh, Ir, Pd, Pt or Au with oxygen or a halogen, the gap in r²SCAN was typically 30 to 50% narrower than HSE06's, which may itself be too wide."], "values": {"refractive_index_at_long_wavelengths": 2.24, "electronic_permittivity": 5.0, "refractive_index_at_589_nm": 2.32, "refractive_index_at_589_nm_by_polarisation": {"at 35° from c": 2.15, "at 49° from a": 2.37, "along b": 2.42}, "birefringence_at_long_wavelengths": 0.234, "birefringence_at_589_nm": 0.267, "abbe_number": 20, "onset_of_direct_absorption_at_1_per_μm_eV": 3.68, "onset_above_band_gap_eV": 0.25, "onset_of_direct_absorption_at_10_per_μm_eV": 3.93, "direct_absorption_at_589_nm_per_μm": 0, "efficiency_of_an_ideal_solar_cell_0.5_μm_thick_by_direct_absorption_percent": 0.6}, "structure": {"cell": {"a": 12.917, "b": 3.064, "c": 5.945, "beta": 103.91}, "sites": [["Li", "2a", 0, 0, 0], ["Li", "4i", 0.3295, 0, 0.6707], ["Sc", "2c", 0, 0, 0.5], ["Rh", "4i", 0.3349, 0, 0.1711], ["O", "4i", 0.1686, 0, 0.5969], ["O", "4i", 0.1717, 0, 0.0643], ["O", "4i", 0.498, 0, 0.7414]], "relaxed_in": "r²SCAN", "starting_structure": "a calculated one from the Alexandria database"}, "ground_state": {"method": "r²SCAN", "program": "dft", "energy_above_hull_meV_per_atom": 1, "magnetic_order": "none"}, "notes_on_the_results": {"notes": ["Every transition is moved up by 1.58 eV, which makes the least direct gap 3.66 eV, as in HSE06. The band gap in HSE06 is 3.43 eV, and without phonons nothing is absorbed between the two.", "The transition across r²SCAN's least direct gap, at a point near k = (0, 0.27, 0.5), is weak: its Kane energy 2|p|²/m is 0.10 eV, as a mean over polarisations. The first transition at that point whose mean Kane energy is 1 eV or more lies 2.75 eV higher.", "Some polarisation reaches 1 per μm at 3.66 eV, and at 3.76 eV all of them do, a spread of 0.10 eV. The first polarisation lies at 3° from c and the last along b, 90° apart.", "Up to 11 eV, the mean ε₂, smoothed by 0.1 eV, has peaks of 4.6 at 4.8 eV and 9.5 at 7.0 eV."]}, "run_times": {"this_property": ["HSE06 single point with band energies (12 atoms, 96 k-points, bands at 7 k-points): 27 s on 16 vCPUs (Intel Xeon).", "r²SCAN single point with independent-particle optics (12 atoms, 160 k-points, 80-point k-mesh for the optics, 89 bands, k·p interpolation between the k-points): 1.9 min on 4 vCPUs (Intel Xeon).", "r²SCAN single point with independent-particle optics (12 atoms, 160 k-points, 1 k-point for the optics, 32 empty bands): 34 s on 4 vCPUs (Intel Xeon).", "Together these used 17 vCPU-minutes."]}}